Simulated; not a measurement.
{"formula": "Mg2SnSiN4", "space_group": "I-42m", "property": "Mössbauer parameters", "of": {"nucleus": "119Sn"}, "method": {"name": "r²SCAN", "program": "dft", "known_error": "In our tests its isomer shifts missed 27 measured ones by 0.12 mm/s on average, and its splittings were typically a quarter off, and too large for tin(II)."}, "notes": ["The parameters are for atoms at rest. Velocities are for the γ ray of 23.87 keV. The splitting has the sign of eQVzz, for the excited level's tabulated quadrupole moment Q of −132 mb (Stone, IAEA, INDC(NDS)-0833, 2021).", "The isomer shift is against CaSnO₃ or SnO₂, from the density at the nucleus by a straight line that is fitted to the measured shifts of 27 sites. How well it ranks similar crystals hasn't been tested.", "Spin–orbit coupling is left out, which can move the gradients at and beside Sn. In our tests it moved some heavy elements' by next to nothing, and Bi's in Bi₂Se₃ by over half.", "The remaining notes are on the crystal's structure and ground state.", "The gap in r²SCAN is typically 20 to 30% too narrow, by our tests."], "values": {"sites": {"Sn": {"isomer_shift_mm_per_s": 0.98, "quadrupole_splitting_mm_per_s": -0.85, "Vzz_1e21_V_per_m2": 10.2, "asymmetry": 0, "Vzz_axis": "along c"}}}, "structure": {"cell": {"a": 4.511, "c": 9.482}, "sites": [["Mg", "4d", 0, 0.5, 0.25], ["Sn", "2a", 0, 0, 0], ["Si", "2b", 0, 0, 0.5], ["N", "8i", 0.2196, 0.2196, 0.3866]], "relaxed_in": "r²SCAN", "starting_structure": "a calculated one from the Alexandria database"}, "ground_state": {"method": "r²SCAN", "program": "dft", "energy_above_hull_meV_per_atom": 74, "magnetic_order": "none"}, "notes_on_the_results": {"notes": ["By Löwdin's projections, Sn's valence shell holds 1.02 s and 1.81 p electrons, of which the p orbital along the axis of Vzz holds 0.60 electrons, and the two across it 0.60 each on average. These counts move charge from anions to cations, so they compare only between sites with like neighbours, and to about 0.03 electron. In our tests an imbalance of under 0.2 electron followed the gradient poorly. In a few test crystals an s electron was worth about +3.6 mm/s of shift, and a p electron −0.4."]}, "run_times": {"this_property": ["r²SCAN single point with electric field gradients (8 atoms, 400 k-points): 7 s on 4 vCPUs (AMD EPYC).", "r²SCAN single point (8 atoms, 400 k-points): 8 s on 4 vCPUs (AMD EPYC).", "Together these used 60 vCPU-seconds."]}}